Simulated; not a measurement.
{"series": "A free film of wurtzite (P6₃mc) ZnO with (10-10) faces, 6 layers of cations thick, in a 2×1 cell, at its crystal's own lattice, with n × (O replaced by 2 F) on each face of the cell", "what_changes": "the number n", "about": "These values are gathered from the members' own records, and the series may have further members that aren't given here. A pair of members is compared in the methods that have both. The methods disagree on it if two put it in opposite orders, each by more than any stated margin, and it's otherwise too close to tell if one is within that margin. Signs are counted likewise. A percentage is null where the mean size is within the margin. Agreement between methods doesn't show that they're right.", "quantities": [{"quantity": "the mean surface energy of its two faces, against free HF and H2O at 0 K, in J/m²", "methods_and_checks": ["Single points, in VASP unless another code is named, on r²SCAN+rVV10 structures that the learned potential PET-MAD searched, at 0 K with static nuclei. One-shot HSE06 is HSE06's energy and levels on r²SCAN+rVV10's orbitals, without self-consistency. It hasn't been checked against measurements. A search with twice the effort, from another seed, found a lower form, by over 0.02 J/m², in 3 of 34 films with an ending or moved ions that keep their phase. The largest gain was 0.09 J/m², or 8% of their mean surface energy. The records give the forms so found, but a film with no such start may have missed as much."], "members": [{"member": "n = 1", "r²SCAN+rVV10": 0.479, "r²SCAN": 0.32, "PBEsol": 0.372, "LDA": 0.446, "one-shot HSE06": 0.264}, {"member": "n = 2", "note": "It lies on another cut of the crystal than the one that breaks the fewest bonds, on which it ended higher or left its phase. Its cut leaves part of a rumpled layer on each face, so each of its layers here joins parts of two. Like films may lie on either cut, and a difference between them can be mainly due to that. The bare film that its change counts from lies on another cut of the crystal, so that change includes rearranging the film from one cut to the other.", "r²SCAN+rVV10": -0.507, "r²SCAN": -0.657, "PBEsol": -0.457, "LDA": -0.472, "one-shot HSE06": -0.705}], "agreement": {"margin": 0.02, "all methods": {"on_each_member's_sign": {"agree": 2, "disagree": 0}, "on_each_pair's_order": {"agree": 1, "disagree": 0}}, "r²SCAN against r²SCAN+rVV10": {"on_each_member's_sign": {"agree": 2, "disagree": 0}, "on_each_pair's_order": {"agree": 1, "disagree": 0}, "mean_difference": -0.154, "mean_absolute_difference_as_percent_of_the_mean_size": 31.3, "mean_absolute_difference_in_changes_between_members_as_percent_of_their_mean_size": 0.9}, "PBEsol against r²SCAN+rVV10": {"on_each_member's_sign": {"agree": 2, "disagree": 0}, "on_each_pair's_order": {"agree": 1, "disagree": 0}, "mean_difference": -0.0285, "mean_absolute_difference_as_percent_of_the_mean_size": 15.9, "mean_absolute_difference_in_changes_between_members_as_percent_of_their_mean_size": 15.9}, "LDA against r²SCAN+rVV10": {"on_each_member's_sign": {"agree": 2, "disagree": 0}, "on_each_pair's_order": {"agree": 1, "disagree": 0}, "mean_difference": 0.001, "mean_absolute_difference_as_percent_of_the_mean_size": 6.9, "mean_absolute_difference_in_changes_between_members_as_percent_of_their_mean_size": 6.9}, "one-shot HSE06 against r²SCAN+rVV10": {"on_each_member's_sign": {"agree": 2, "disagree": 0}, "on_each_pair's_order": {"agree": 1, "disagree": 0}, "mean_difference": -0.206, "mean_absolute_difference_as_percent_of_the_mean_size": 41.9, "mean_absolute_difference_in_changes_between_members_as_percent_of_their_mean_size": 1.7}}}, {"quantity": "the film's energy over the compound's usual crystal, against free HF and H2O at 0 K, in meV per cation", "methods_and_checks": ["Single points, in VASP unless another code is named, on r²SCAN+rVV10 structures that the learned potential PET-MAD searched, at 0 K with static nuclei. One-shot HSE06 is HSE06's energy and levels on r²SCAN+rVV10's orbitals, without self-consistency. It hasn't been checked against measurements. A search with twice the effort, from another seed, found a lower form, by over 0.02 J/m², in 3 of 34 films with an ending or moved ions that keep their phase. The largest gain was 0.09 J/m², or 8% of their mean surface energy. The records give the forms so found, but a film with no such start may have missed as much."], "members": [{"member": "n = 1", "r²SCAN+rVV10": 83.6, "r²SCAN": 56.0, "PBEsol": 65.0, "LDA": 77.9, "one-shot HSE06": 46.2}, {"member": "n = 2", "note": "It lies on another cut of the crystal than the one that breaks the fewest bonds, on which it ended higher or left its phase. Its cut leaves part of a rumpled layer on each face, so each of its layers here joins parts of two. Like films may lie on either cut, and a difference between them can be mainly due to that. The bare film that its change counts from lies on another cut of the crystal, so that change includes rearranging the film from one cut to the other.", "r²SCAN+rVV10": -88.7, "r²SCAN": -114.8, "PBEsol": -79.9, "LDA": -82.5, "one-shot HSE06": -123.2}], "agreement": {"margin": 3.0, "all methods": {"on_each_member's_sign": {"agree": 2, "disagree": 0}, "on_each_pair's_order": {"agree": 1, "disagree": 0}}, "r²SCAN against r²SCAN+rVV10": {"on_each_member's_sign": {"agree": 2, "disagree": 0}, "on_each_pair's_order": {"agree": 1, "disagree": 0}, "mean_difference": -26.8, "mean_absolute_difference_as_percent_of_the_mean_size": 31.2, "mean_absolute_difference_in_changes_between_members_as_percent_of_their_mean_size": 0.9}, "PBEsol against r²SCAN+rVV10": {"on_each_member's_sign": {"agree": 2, "disagree": 0}, "on_each_pair's_order": {"agree": 1, "disagree": 0}, "mean_difference": -4.9, "mean_absolute_difference_as_percent_of_the_mean_size": 15.9, "mean_absolute_difference_in_changes_between_members_as_percent_of_their_mean_size": 15.9}, "LDA against r²SCAN+rVV10": {"on_each_member's_sign": {"agree": 2, "disagree": 0}, "on_each_pair's_order": {"agree": 1, "disagree": 0}, "mean_difference": 0.25, "mean_absolute_difference_as_percent_of_the_mean_size": 6.9, "mean_absolute_difference_in_changes_between_members_as_percent_of_their_mean_size": 6.9}, "one-shot HSE06 against r²SCAN+rVV10": {"on_each_member's_sign": {"agree": 2, "disagree": 0}, "on_each_pair's_order": {"agree": 1, "disagree": 0}, "mean_difference": -35.9, "mean_absolute_difference_as_percent_of_the_mean_size": 41.7, "mean_absolute_difference_in_changes_between_members_as_percent_of_their_mean_size": 1.7}}}, {"quantity": "the film's gap, in eV", "methods_and_checks": ["Single points, in VASP unless another code is named, on r²SCAN+rVV10 structures that the learned potential PET-MAD searched, at 0 K with static nuclei. One-shot HSE06 is HSE06's energy and levels on r²SCAN+rVV10's orbitals, without self-consistency. The crystals' ionisation energies in HSE06, one-shot or self-consistent, against 9 from photoemission on oxides and GaN: 7% off on average (our mark is 10%), and 3 are too large in size; the changes between them are 71% off (mark 50%), and 24 of 27 go the right way. This missed our marks. A search with twice the effort, from another seed, found a lower form, by over 0.02 J/m², in 3 of 34 films with an ending or moved ions that keep their phase. The largest gain was 0.09 J/m², or 8% of their mean surface energy. The records give the forms so found, but a film with no such start may have missed as much. One-shot gaps are wider than self-consistent ones by 10% in TiO2, 32% in CeO2, and within 5% of them in our other compounds that had both."], "members": [{"member": "n = 1", "r²SCAN+rVV10": 1.49, "one-shot HSE06": 2.84}, {"member": "n = 2", "note": "It lies on another cut of the crystal than the one that breaks the fewest bonds, on which it ended higher or left its phase. Its cut leaves part of a rumpled layer on each face, so each of its layers here joins parts of two. Like films may lie on either cut, and a difference between them can be mainly due to that. The bare film that its change counts from lies on another cut of the crystal, so that change includes rearranging the film from one cut to the other.", "r²SCAN+rVV10": 1.53, "one-shot HSE06": 2.9}], "agreement": {"margin": 0.05, "one-shot HSE06 against r²SCAN+rVV10": {"on_each_member's_sign": {"agree": 2, "disagree": 0}, "on_each_pair's_order": {"agree": 0, "disagree": 0, "too_close_to_tell": 1}, "mean_difference": 1.36, "mean_absolute_difference_as_percent_of_the_mean_size": 90.1, "mean_absolute_difference_in_changes_between_members_as_percent_of_their_mean_size": null}}}, {"quantity": "the crystal's ionisation energy through the film's faces, as their mean, in eV", "methods_and_checks": ["Single points, in VASP unless another code is named, on r²SCAN+rVV10 structures that the learned potential PET-MAD searched, at 0 K with static nuclei. One-shot HSE06 is HSE06's energy and levels on r²SCAN+rVV10's orbitals, without self-consistency. The crystals' ionisation energies in HSE06, one-shot or self-consistent, against 9 from photoemission on oxides and GaN: 7% off on average (our mark is 10%), and 3 are too large in size; the changes between them are 71% off (mark 50%), and 24 of 27 go the right way. This missed our marks. A search with twice the effort, from another seed, found a lower form, by over 0.02 J/m², in 3 of 34 films with an ending or moved ions that keep their phase. The largest gain was 0.09 J/m², or 8% of their mean surface energy. The records give the forms so found, but a film with no such start may have missed as much. One-shot gaps are wider than self-consistent ones by 10% in TiO2, 32% in CeO2, and within 5% of them in our other compounds that had both."], "members": [{"member": "n = 1", "r²SCAN+rVV10": 7.06, "one-shot HSE06": 8.12}, {"member": "n = 2", "note": "It lies on another cut of the crystal than the one that breaks the fewest bonds, on which it ended higher or left its phase. Its cut leaves part of a rumpled layer on each face, so each of its layers here joins parts of two. Like films may lie on either cut, and a difference between them can be mainly due to that. The bare film that its change counts from lies on another cut of the crystal, so that change includes rearranging the film from one cut to the other.", "r²SCAN+rVV10": 7.61, "one-shot HSE06": 8.67}], "agreement": {"margin": 0.05, "one-shot HSE06 against r²SCAN+rVV10": {"on_each_member's_sign": {"agree": 2, "disagree": 0}, "on_each_pair's_order": {"agree": 1, "disagree": 0}, "mean_difference": 1.06, "mean_absolute_difference_as_percent_of_the_mean_size": 14.5, "mean_absolute_difference_in_changes_between_members_as_percent_of_their_mean_size": 0.0}}}, {"quantity": "the energy of the change from the bare film, against free HF and H2O at 0 K, in eV for each (O replaced by 2 F)", "methods_and_checks": ["Single points, in VASP unless another code is named, on r²SCAN+rVV10 structures that the learned potential PET-MAD searched, at 0 K with static nuclei. One-shot HSE06 is HSE06's energy and levels on r²SCAN+rVV10's orbitals, without self-consistency. It hasn't been checked against measurements. A search with twice the effort, from another seed, found a lower form, by over 0.02 J/m², in 3 of 34 films with an ending or moved ions that keep their phase. The largest gain was 0.09 J/m², or 8% of their mean surface energy. The records give the forms so found, but a film with no such start may have missed as much."], "members": [{"member": "n = 1", "r²SCAN+rVV10": -1.707, "r²SCAN": -1.671, "PBEsol": -1.317, "LDA": -1.443, "one-shot HSE06": -1.561}, {"member": "n = 2", "note": "It lies on another cut of the crystal than the one that breaks the fewest bonds, on which it ended higher or left its phase. Its cut leaves part of a rumpled layer on each face, so each of its layers here joins parts of two. Like films may lie on either cut, and a difference between them can be mainly due to that. The bare film that its change counts from lies on another cut of the crystal, so that change includes rearranging the film from one cut to the other.", "r²SCAN+rVV10": -1.887, "r²SCAN": -1.86, "PBEsol": -1.528, "LDA": -1.684, "one-shot HSE06": -1.797}], "agreement": {"margin": 0.03, "all methods": {"on_each_member's_sign": {"agree": 2, "disagree": 0}, "on_each_pair's_order": {"agree": 1, "disagree": 0}}, "r²SCAN against r²SCAN+rVV10": {"on_each_member's_sign": {"agree": 2, "disagree": 0}, "on_each_pair's_order": {"agree": 1, "disagree": 0}, "mean_difference": 0.0315, "mean_absolute_difference_as_percent_of_the_mean_size": 1.8, "mean_absolute_difference_in_changes_between_members_as_percent_of_their_mean_size": 5.0}, "PBEsol against r²SCAN+rVV10": {"on_each_member's_sign": {"agree": 2, "disagree": 0}, "on_each_pair's_order": {"agree": 1, "disagree": 0}, "mean_difference": 0.375, "mean_absolute_difference_as_percent_of_the_mean_size": 20.8, "mean_absolute_difference_in_changes_between_members_as_percent_of_their_mean_size": 17.2}, "LDA against r²SCAN+rVV10": {"on_each_member's_sign": {"agree": 2, "disagree": 0}, "on_each_pair's_order": {"agree": 1, "disagree": 0}, "mean_difference": 0.234, "mean_absolute_difference_as_percent_of_the_mean_size": 13.0, "mean_absolute_difference_in_changes_between_members_as_percent_of_their_mean_size": 33.9}, "one-shot HSE06 against r²SCAN+rVV10": {"on_each_member's_sign": {"agree": 2, "disagree": 0}, "on_each_pair's_order": {"agree": 1, "disagree": 0}, "mean_difference": 0.118, "mean_absolute_difference_as_percent_of_the_mean_size": 6.6, "mean_absolute_difference_in_changes_between_members_as_percent_of_their_mean_size": 31.1}}}, {"quantity": "the mean surface stress, in N/m", "methods_and_checks": ["Single points, in VASP unless another code is named, on r²SCAN+rVV10 structures that the learned potential PET-MAD searched, at 0 K with static nuclei. One-shot HSE06 is HSE06's energy and levels on r²SCAN+rVV10's orbitals, without self-consistency. It hasn't been checked against measurements. A search with twice the effort, from another seed, found a lower form, by over 0.02 J/m², in 3 of 34 films with an ending or moved ions that keep their phase. The largest gain was 0.09 J/m², or 8% of their mean surface energy. The records give the forms so found, but a film with no such start may have missed as much."], "members": [{"member": "n = 1", "r²SCAN+rVV10": 0.56}, {"member": "n = 2", "note": "It lies on another cut of the crystal than the one that breaks the fewest bonds, on which it ended higher or left its phase. Its cut leaves part of a rumpled layer on each face, so each of its layers here joins parts of two. Like films may lie on either cut, and a difference between them can be mainly due to that. The bare film that its change counts from lies on another cut of the crystal, so that change includes rearranging the film from one cut to the other.", "r²SCAN+rVV10": -0.08}]}, {"quantity": "the polar shift in the film's middle, as a percentage of the crystal's", "methods_and_checks": ["Single points, in VASP unless another code is named, on r²SCAN+rVV10 structures that the learned potential PET-MAD searched, at 0 K with static nuclei. One-shot HSE06 is HSE06's energy and levels on r²SCAN+rVV10's orbitals, without self-consistency. It hasn't been checked against measurements. A search with twice the effort, from another seed, found a lower form, by over 0.02 J/m², in 3 of 34 films with an ending or moved ions that keep their phase. The largest gain was 0.09 J/m², or 8% of their mean surface energy. The records give the forms so found, but a film with no such start may have missed as much."], "members": [{"member": "n = 1", "r²SCAN+rVV10": 100.0}, {"member": "n = 2", "note": "It lies on another cut of the crystal than the one that breaks the fewest bonds, on which it ended higher or left its phase. Its cut leaves part of a rumpled layer on each face, so each of its layers here joins parts of two. Like films may lie on either cut, and a difference between them can be mainly due to that. The bare film that its change counts from lies on another cut of the crystal, so that change includes rearranging the film from one cut to the other.", "r²SCAN+rVV10": 100.0}]}]}